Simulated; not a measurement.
{"formula": "Pd5ZnSe", "space_group": "P4/mmm", "property": "plasma frequency and Fermi velocity", "method": {"name": "r²SCAN", "program": "The DFT code and BoltzTraP2 26.3.1", "known_error": "In our tests on 28 metals, its plasma frequencies missed the measured ones by 13% in the median and were mostly too high, most of all in the magnets Fe and FeSn, at 1.7 and 2.6 times the measured."}, "notes": ["BoltzTraP2 interpolated the bands from 1092 irreducible k-points. The sums over the Fermi surface are at 300 K, without spin–orbit coupling. The plasma frequency is Drude's, unscreened. All electrons are taken to have one mean free path λ, which isn't calculated. Correlations that make electrons heavier are left out."], "values": {"plasma_frequency_eV": 2.97, "rms_fermi_velocity_1e5_m_per_s": 4.6, "resistivity_times_mean_free_path_1e-16_ohm_m2": 29.2, "lowest_plasma_frequency_eV": 2.59, "highest_plasma_frequency_eV": 3.61, "resistivity_times_mean_free_path_along_best_axis_1e-16_ohm_m2": 22.0, "resistivity_times_mean_free_path_along_worst_axis_1e-16_ohm_m2": 34.8}, "structure": {"cell": {"a": 3.955, "c": 6.998}, "sites": [["Pd", "1a", 0, 0, 0], ["Pd", "4i", 0, 0.5, 0.2707], ["Zn", "1c", 0.5, 0.5, 0], ["Se", "1b", 0, 0, 0.5]], "relaxed_in": "r²SCAN", "starting_structure": "a calculated one from the Materials Project"}, "ground_state": {"method": "r²SCAN", "program": "dft", "energy_above_hull_meV_per_atom": 0, "magnetic_order": "none"}, "notes_on_the_results": {"notes": ["The plasma frequency is 2.59 eV in the ab plane and 3.61 along c, with a root mean square of 2.97.", "The resistivity times λ is 34.8 × 10⁻¹⁶ Ω m² in the ab plane and 22.0 along c, with a harmonic mean of 29.2."]}, "run_times": {"this_property": ["r²SCAN single point with band energies, 2 runs (7 atoms, 392 k-points): 12 s (bands at 75 k-points) and 18 s (bands at 192 k-points) on 4 vCPUs (AMD EPYC).", "r²SCAN single point with band energies, 5 runs (7 atoms, 392 k-points): from 8 s (bands at 320 k-points) to 32 s (bands at 1,092 k-points) on 16 vCPUs, summing to 84 s.", "BoltzTraP2, band interpolation and Boltzmann transport, 4 runs (7 atoms, 5 bands): from 3 s (75 irreducible k-points) to 13 s (1,092 irreducible k-points) on 4 vCPUs (AMD EPYC), summing to 26 s.", "Together these used 26 vCPU-minutes."]}}